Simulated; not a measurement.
{"formula": "Sm2NBr2Cl", "space_group": "C2/m", "property": "Bader charges", "method": {"name": "r²SCAN+rVV10, with Bader's analysis of the density", "program": "our DFT code", "known_error": "In our tests on ten compounds of lanthanides with 4f in the core, our DFT code's charge on the lanthanide was 0.03 to 0.08 e higher than VASP's, and no other element's differed by more."}, "notes": ["Sites are numbered by element in the order of the structure's list, and are given only where an element's atoms differ by 0.05 e or more.", "A Bader charge is not an oxidation state: in a salt it's usually smaller, and in an alloy it also counts how the atoms share the space.", "Our own script averages the atoms' charges, and gives any maximum of the density on a bond between two like atoms of a non-metal or metalloid to those atoms.", "The remaining notes are on the crystal's structure and ground state.", "Sm is calculated as trivalent, with its 4f electrons held in the core, so their moment and levels are left out. Its PAW file is pslibrary's, regenerated with an added f projector that was set by agreement with VASP.", "Sm's empty 4f level may really lie below the conduction band, and narrow the gap.", "The gap in r²SCAN+rVV10 is usually too narrow, unless a real 4f level lies inside it."], "caution": "The crystal's structure or ground state is in some doubt; see the notes after the results.", "structure": {"cell": {"a": 15.895, "b": 3.963, "c": 10.682, "beta": 117.89}, "sites": [["Sm", "4i", 0.0896, 0, 0.4511], ["Sm", "4i", 0.3655, 0, 0.2117], ["N", "4i", 0.0735, 0, 0.6546], ["Br", "4i", 0.1573, 0, 0.0212], ["Br", "4i", 0.4427, 0, 0.7691], ["Cl", "4i", 0.2772, 0, 0.392]], "relaxed_in": "r²SCAN+rVV10", "starting_structure": "a calculated one from the Open Quantum Materials Database"}, "values": {"mean_charges_e": {"Sm": 1.96, "N": -1.76, "Br": -0.7, "Cl": -0.77}, "charges_of_unlike_sites_e": {"Sm1": 1.94, "Sm2": 1.99}, "mean_basin_volumes_Å3": {"Sm": 17.5, "N": 17.7, "Br": 34.6, "Cl": 26.8}}, "ground_state": {"method": "r²SCAN+rVV10", "program": "our DFT code", "energy_above_hull_meV_per_atom": 8, "magnetic_order_without_4f_moments": "none"}, "notes_on_the_results": {"notes": ["The remaining notes are on the crystal's structure and ground state.", "The crystal's strongest bonds, judged by their lengths, formed layers before its relaxation, and now form a three-dimensional network."]}, "run_times": {"this_property": ["Our DFT code, r²SCAN+rVV10 single point with Bader charges (12 atoms, 144 k-points): 15 s on 16 vCPUs (Intel Xeon)."]}}